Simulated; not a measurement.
{"formula": "Cu3AsO4", "space_group": "P-43m", "property": "Raman spectrum", "method": {"name": "harmonic modes at Γ, from force constants by perturbation theory in r²SCAN", "program": "The DFT code, with our own scripts for the modes and their symmetries", "known_error": "In our tests on 8 metals, half of 23 measured Raman lines were met within 2.1%, but three were 13 to 15% off; none of those crystals had an imaginary mode at Γ."}, "notes": ["Only a few kinds of bond are examined in naming a mode's motion, so it may also stretch others.", "The lines' areas aren't calculated.", "A negative frequency is an imaginary one.", "The k-points can move a metal's low modes far: in our tests a denser mesh raised one by half in one metal, and made a large imaginary one real in another.", "The remaining notes are on the crystal's structure and ground state.", "r²SCAN binds monovalent Cu in oxides too weakly against divalent Cu and the metal, by about 0.1 eV for each Cu atom in our test against measurement. So it makes Cu₂O unstable against CuO and Cu, though the real one is stable.", "r²SCAN puts Cu's and Ag's filled d levels too high, so such a compound's gap is typically 0.8 to 1.5 eV too narrow, and can close."], "caution": "Some of these results are doubtful; see the notes after them.", "structure": {"cell": {"a": 4.577}, "sites": [["Cu", "3c", 0, 0.5, 0.5], ["As", "1a", 0, 0, 0], ["O", "4e", 0.2167, 0.2167, 0.2167]], "relaxed_in": "r²SCAN", "starting_structure": "a calculated one from the Open Quantum Materials Database"}, "values": {"lines_allowed_by_symmetry": 6, "strongest_line_cm-1": null, "strongest_line_percent_of_area": null, "strongest_line_efficiency_1e-9_per_cm_per_sr": null, "total_efficiency_1e-9_per_cm_per_sr": null, "lines": [{"frequency_cm-1": -100, "symmetry": "T2", "kinetic_energy_and_motion": "Cu 81%"}, {"frequency_cm-1": 175, "symmetry": "T2", "kinetic_energy_and_motion": "Cu 61%, O 20%, As 19%"}, {"frequency_cm-1": 311, "symmetry": "T2", "kinetic_energy_and_motion": "O 75%, As 24%; bends AsO₄ groups"}, {"frequency_cm-1": 391, "symmetry": "E", "kinetic_energy_and_motion": "O 100%; bends AsO₄ groups"}, {"frequency_cm-1": 652, "symmetry": "A1", "kinetic_energy_and_motion": "O 100%; stretches As–O symmetrically"}, {"frequency_cm-1": 706, "symmetry": "T2", "kinetic_energy_and_motion": "O 78%, As 22%; stretches As–O antisymmetrically"}], "optical_modes_by_where_symmetry_allows_them": {"Raman": "A1 + E", "Raman and infrared": "4T2", "neither Raman nor infrared": "2T1"}}, "ground_state": {"method": "r²SCAN", "program": "dft", "energy_above_hull_meV_per_atom": 161, "magnetic_order": "none"}, "notes_on_the_results": {"notes": ["In r²SCAN the crystal has no gap, so any laser would be in resonance.", "An imaginary frequency means that in r²SCAN the crystal would distort along that vibration. Moving the atoms along the vibration at 100i cm⁻¹ would lower the space group to R3m or Cmm2, or further, depending on how its components are combined.", "Its harmonic spectrum, by frozen waves, has a mode of 122i cm⁻¹ at M, so the crystal may distort at 0 K, and all of this is for the undistorted structure."]}, "run_times": {"this_property": ["r²SCAN DFPT Γ-point phonons with their ground state (8 atoms, 11×11×11 k-mesh): 4.0 min on 16 vCPUs (AMD EPYC)."]}}